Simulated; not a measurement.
{"formula": "C7H7Cl2NO2S", "space_group": "P-1", "property": "relaxed structure and formation energy", "method": {"name": "r²SCAN+rVV10", "program": "dft", "known_error": "On molecular and organic crystals with hydrogen in our tests, none with a Hubbard U, it put 14 formation energies 0.1 eV per atom below their measured enthalpies, and made volumes 5% too small, on average. Its competing phases and elements may have used any of our builds. Put on one zero, their energies agreed within 0.13 meV per atom in nine of ten, but about one magnetic run in fifty ended in another state."}, "notes": ["The hull is built from a list of measured and predicted phases of these elements, in the same method. Most of those were relaxed by a learned potential and then loosely by DFT, which in a few left the potential's cell as it was.", "The formation energy leaves out zero-point energy, which matters with so much hydrogen, and in our tests those of compounds rich in N–H bonds lay 0.06 to 0.19 eV per atom below their measured enthalpies.", "The cohesive energy is relative to free atoms, and not to free molecules.", "An organic compound can lie far above the hull and still keep, since its bonds change only over high barriers.", "The groups are judged by their atoms' distances, and leave out bonds to metals.", "A label such as C1 counts that element's sites, in the structure's order.", "The formation energy is relative to graphite, H₂ molecules, O₂ molecules, N₂ molecules, orthorhombic S₈ and Cl₂ molecules.", "Our list of phases has no other structure of this formula, so none was compared.", "In a crystal of molecules, the gap in r²SCAN+rVV10 was typically 35 to 45% narrower than by G₀W₀ in our tests."], "structure": {"cell": {"a": 5.848, "b": 8.007, "c": 9.909, "alpha": 95.24, "beta": 102.25, "gamma": 88.48}, "sites": [["C", "2i", 0.0098, 0.1818, 0.3384], ["C", "2i", 0.0348, 0.7207, 0.3889], ["C", "2i", 0.1576, 0.3258, 0.5621], ["C", "2i", 0.1827, 0.2783, 0.428], ["C", "2i", 0.1849, 0.8644, 0.6129], ["C", "2i", 0.2064, 0.8174, 0.4779], ["C", "2i", 0.2746, 0.7128, 0.9844], ["H", "2i", 0.0501, 0.6814, 0.2838], ["H", "2i", 0.0355, 0.9861, 0.838], ["H", "2i", 0.3348, 0.3144, 0.3921], ["H", "2i", 0.2891, 0.6286, 0.0662], ["H", "2i", 0.3547, 0.657, 0.9011], ["H", "2i", 0.3584, 0.8555, 0.4426], ["H", "2i", 0.3515, 0.8347, 0.0242], ["O", "2i", 0.1276, 0.168, 0.9763], ["O", "2i", 0.1295, 0.4118, 0.1499], ["N", "2i", 0.0398, 0.1259, 0.2041], ["S", "2i", 0.0263, 0.2565, 0.0833], ["Cl", "2i", 0.3801, 0.4406, 0.6728], ["Cl", "2i", 0.4055, 0.9786, 0.7246]], "relaxed_in": "r²SCAN+rVV10", "before_relaxation": {"source": "a measured one from the Crystallography Open Database", "space_group": "P-1", "cell": {"a": 5.889, "b": 8.481, "c": 9.937, "alpha": 95.45, "beta": 103.3, "gamma": 90.16}, "sites": [["C", "2i", 0.0009, 0.1838, 0.3302], ["C", "2i", 0.0319, 0.7282, 0.3976], ["C", "2i", 0.1542, 0.3215, 0.554], ["C", "2i", 0.1735, 0.2778, 0.4195], ["C", "2i", 0.1899, 0.8666, 0.6211], ["C", "2i", 0.2017, 0.8234, 0.4848], ["C", "2i", 0.2881, 0.6936, 0.9766], ["H", "2i", 0.028, 0.704, 0.304], ["H", "2i", 0.042, 0.955, 0.838], ["H", "2i", 0.305, 0.308, 0.394], ["H", "2i", 0.312, 0.614, 0.049], ["H", "2i", 0.323, 0.638, 0.895], ["H", "2i", 0.344, 0.854, 0.464], ["H", "2i", 0.37, 0.786, 0.01], ["O", "2i", 0.0774, 0.1766, 0.9627], ["O", "2i", 0.1353, 0.401, 0.1431], ["N", "2i", 0.0228, 0.1356, 0.1928], ["S", "2i", 0.0073, 0.2612, 0.077], ["Cl", "2i", 0.3795, 0.4356, 0.6647], ["Cl", "2i", 0.4089, 0.9837, 0.7312]]}}, "values": {"formation_energy_eV_per_atom": -0.268, "energy_above_hull_meV_per_atom": 290, "cohesive_energy_eV_per_atom": 4.59, "band_gap_eV": 3.78, "gap_is_direct": false, "least_direct_gap_eV": 3.94, "density_g_per_cm3": 1.77, "volume_Å3_per_atom": 11.29, "magnetic_order": "none", "covalent_groups_of_non_metals_per_formula_unit": {"C7H7Cl2NO2S": 1}, "dimensions_of_bonding": 0, "is_polar": false, "nearest_neighbours_Å": {"H–N": 1.02, "C–H": 1.08, "C–C": 1.38, "O–S": 1.44, "C–Cl": 1.73}, "neighbours": {"C1": "2 C at 1.39 and 1.40 Å and 1 N at 1.41 Å", "C2, C4 and C6": "1 H at 1.08 Å and 2 C at 1.38 to 1.39 Å (C–C–C 119 to 120°)", "C3 and C5": "2 C at 1.38 to 1.40 Å (121 to 122° apart) and 1 Cl at 1.73 to 1.74 Å", "C7": "3 H at 1.09 Å and 1 S at 1.76 Å", "H1, H3, H4, H5, H6 and H7": "1 C at 1.08 to 1.09 Å", "H2": "1 N at 1.02 Å, facing 1 O at 1.91 Å (N–H···O 157°)", "O1 and O2": "1 S at 1.44 Å", "N": "1 H at 1.02 Å, 1 C at 1.41 Å and 1 S at 1.65 Å (C–N–S 122°)", "S": "2 O at 1.44 Å (119° apart), 1 N at 1.65 Å and 1 C at 1.76 Å", "Cl1 and Cl2": "1 C at 1.73 to 1.74 Å"}, "lowest_mixture_of_other_formulas": [{"formula": "C", "share_of_atoms": 0.325}, {"formula": "NH4Cl", "space_group": "P-43m", "share_of_atoms": 0.3, "formation_energy_eV_per_atom": -0.706, "structure_is_from": "the Materials Project"}, {"formula": "(H3O)Cl", "space_group": "R3m", "share_of_atoms": 0.25, "formation_energy_eV_per_atom": -0.969, "structure_is_from": "the Materials Project"}, {"formula": "CO2", "space_group": "Pa-3", "share_of_atoms": 0.075, "formation_energy_eV_per_atom": -1.384, "structure_is_from": "the Materials Project"}, {"formula": "S", "share_of_atoms": 0.05}], "energy_above_that_mixture_meV_per_atom": 290}, "measured": ["Measured at 299 K: a = 5.889 Å, b = 8.481 Å, c = 9.937 Å, α = 95.45°, β = 103.30° and γ = 90.16° (Acta Crystallographica E, 2007; COD 2214338). The relaxed volume is 6.1% smaller. In the measured cell, the relaxed fractional coordinates put the farthest atom 0.45 Å from its measured place.", "Measured: volume 12.02 Å³/atom (299 K, diffraction).", "Measured: volume 12.01 Å³/atom (299 K, diffraction)."], "notes_on_the_results": {"notes": ["DFT reaches this structure both by itself and after a learned potential has taken the relaxation's first steps. No distortion of lower symmetry was looked for, except any that an order of spins or orbitals brings, so the crystal may be unstable against one.", "Its volume ends 6% smaller than in the measured structure from which it began. The calculation leaves out thermal and zero-point expansion.", "The strongest bonds, judged by their lengths, form separate C₇H₇O₂NSCl₂ groups, and the shortest contact between those is H–O at 1.91 Å. Between atoms other than H it is O–N at 2.88 Å.", "No moments survive from a start with parallel spins.", "The band gap is indirect, from the zone-boundary point k = (0, 0, 0.5) to a point near k = (0.49, 0.22, 0.01). The least direct gap lies at a point near k = (0.39, 0.07, 0.05). Here k is in the reciprocal axes of the conventional cell."]}, "run_times": {"relaxation_and_ground_state": ["The learned potential PET-MAD, first guess at the structure, which DFT may not use (40 atoms): 28 s on 4 vCPUs (AMD EPYC).", "r²SCAN+rVV10 single point, 2 runs (40 atoms, 24 k-points, spin-polarised): 12 s each on 16 vCPUs (AMD EPYC).", "r²SCAN+rVV10 relaxation, 5 runs (40 atoms): from 10 s (24 k-points, 2 steps) to 40 s (24 k-points, 16 steps) on 16 vCPUs (AMD EPYC), summing to 1.9 min.", "r²SCAN+rVV10 single point with band energies, 3 runs (40 atoms, 24 k-points): from 9 s (bands at 30 k-points) to 28 s (bands at 114 k-points) on 16 vCPUs (AMD EPYC), summing to 52 s.", "Together these used 53 vCPU-minutes."]}}